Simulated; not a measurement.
{"formula": "CsCdF3", "space_group": "Pm-3m", "property": "elastic stiffness", "method": {"name": "r²SCAN, from the stresses under strains of about 1% with the atoms relaxed, at 0 K", "program": "dft", "known_error": "In our tests of r²SCAN on semiconductors and insulators without moments, the bulk modulus was typically 6% from the measured one (167 crystals), and the shear modulus 4%, mostly too high (57)."}, "notes": ["The constants are the independent ones, in Voigt's notation.", "The first three moduli are a polycrystal's, as Hill's means of Reuss's and Voigt's bounds, and they give the sound speeds and the Debye temperature. The hydrostatic bulk modulus is a single crystal's, in the limit of zero pressure. The minimum conductivity is Cahill's estimate of what vibrations alone would carry in the same solid fully disordered, at high temperature, and isn't the crystal's.", "An elastically stable crystal can still have unstable vibrations.", "The remaining notes are on the crystal's structure and ground state.", "The gap of a halide in r²SCAN is typically 25 to 35% too narrow, by our tests."], "structure": {"cell": {"a": 4.476}, "sites": [["Cs", "1a", 0, 0, 0], ["Cd", "1b", 0.5, 0.5, 0.5], ["F", "3c", 0, 0.5, 0.5]], "relaxed_in": "r²SCAN", "starting_structure": "a calculated one from the Materials Project"}, "values": {"bulk_modulus_GPa": 65.3, "shear_modulus_GPa": 28.5, "young_modulus_GPa": 74.6, "poisson_ratio": 0.31, "elastically_stable": true, "elastic_constants_GPa": {"C11": 116, "C12": 40.0, "C44": 23.5}, "density_g_per_cm3": 5.6, "hydrostatic_bulk_modulus_GPa": 65.3, "bulk_modulus_bounds_GPa": [65.3, 65.3], "shear_modulus_bounds_GPa": [27.7, 29.3], "universal_anisotropy_index": 0.28, "bulk_over_shear_modulus": 2.29, "young_moduli_along_x_y_z_GPa": [95.3, 95.3, 95.3], "linear_compressibilities_along_x_y_z_per_TPa": [5.11, 5.11, 5.11], "longitudinal_sound_speed_km_per_s": 4.29, "transverse_sound_speed_km_per_s": 2.26, "mean_sound_speed_km_per_s": 2.52, "debye_temperature_K": 287, "minimum_lattice_thermal_conductivity_W_per_m_K": 0.72}, "measured": ["The measured isotropic shear modulus is 28.5 GPa, at room temperature (quoted by Vaitheeswaran et al., Physical Review B, 2010).", "The measured elastic constants are C₁₁ = 107.8 GPa, C₁₂ = 40.5 GPa and C₄₄ = 25 GPa, at room temperature (quoted by Vaitheeswaran et al., Physical Review B, 2010).", "Crystals usually soften as they warm, so a modulus that is measured at room temperature tends to lie below the true one at 0 K.", "Measured: C11 107.8 GPa (elastic wave velocities).", "Measured: C12 40.5 GPa (elastic wave velocities).", "Measured: C44 25 GPa (elastic wave velocities).", "Measured: Debye temperature 284.2 K (perovskite (cubic), 298 K, from elastic constants, from room-temperature elastic constants, Hill average).", "Measured: Poisson's ratio 0.307 (cubic perovskite, 298 K, Hill average of single-crystal elastic constants, ultrasonic pulse).", "Measured: Poisson's ratio 0.307 (perovskite (cubic), 298 K, Hill average from single-crystal constants, ultrasonic pulse).", "Measured: bulk modulus 63.31 GPa (perovskite (cubic), 298 K, adiabatic, ultrasonic pulse).", "Measured: density 5.639 g/cm³ (perovskite (cubic), 298 K, X-ray).", "Measured: longitudinal speed of sound 4.226 km/s (cubic perovskite, 298 K, Hill average of single-crystal elastic constants, ultrasonic pulse).", "Measured: longitudinal speed of sound 4.226 km/s (perovskite (cubic), 298 K, Hill average from single-crystal constants, ultrasonic pulse).", "Measured: shear modulus 28.5 GPa (single crystal)."], "ground_state": {"method": "r²SCAN", "program": "dft", "energy_above_hull_meV_per_atom": 0, "magnetic_order": "none"}, "run_times": {"this_property": ["r²SCAN relaxation in a fixed cell for the elastic constants, 2 runs (5 atoms, 256 k-points, 1 step): 9 to 14 s each on 4 vCPUs (AMD EPYC)."]}}